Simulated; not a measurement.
{"formula": "Mg6CrVO8", "space_group": "P4/mmm", "property": "magnetic moments under pressure", "method": {"name": "r²SCAN+U (U = 1 eV on Cr and 1 eV on V), from cells of slightly less and more volume with the shape and atoms relaxed, at 0 K", "program": "dft", "known_error": "In our tests of r²SCAN on three strongly magnetic metals, the net moment's fall with pressure was within 12% of the measured one in two of them, but three times too small in YFe₂, and in 29 crystals whose d ln m/d ln V was 1 or more, another meta-GGA found no magnetic order in half, and typically differed by a factor of two in the rest."}, "notes": ["The remaining notes are on the crystal's structure and ground state.", "r²SCAN+U can choose the wrong magnetic order, or give one to a crystal that really has none."], "caution": "The crystal's structure or ground state is in some doubt; see the notes after the results.", "structure": {"cell": {"a": 4.27, "c": 8.428}, "sites": [["Mg", "1a", 0, 0, 0], ["Mg", "1b", 0, 0, 0.5], ["Mg", "4i", 0, 0.5, 0.2488], ["Cr", "1c", 0.5, 0.5, 0], ["V", "1d", 0.5, 0.5, 0.5], ["O", "2e", 0, 0.5, 0.5], ["O", "2f", 0, 0.5, 0], ["O", "2g", 0, 0, 0.2503], ["O", "2h", 0.5, 0.5, 0.2474]], "relaxed_in": "r²SCAN+U (U = 1 eV on Cr and 1 eV on V)", "starting_structure": "a calculated one from the Materials Project"}, "values": {"log_moment_slope_with_log_volume": 0.11, "hydrostatic_bulk_modulus_GPa": 169}, "ground_state": {"method": "r²SCAN+U", "program": "dft", "energy_above_hull_meV_per_atom": 89, "magnetic_order": "antiferromagnetic"}, "notes_on_the_results": {"notes": ["With 2% less and more volume (steps of 0.02 in ln V), and the shape and atoms relaxed, in the same magnetic order, the pressure changes by +3.52 and −3.24 GPa, which is a bulk modulus of 169 GPa. Each 1% of volume changes a by 0.37% and c by 0.27%.", "The integral of the spin density's size, which is 0.44 μB per atom, changes by −0.22% when squeezed and by +0.22% when stretched, so d ln m/d ln V is 0.11.", "The remaining notes are on the crystal's structure and ground state.", "Another structure of this formula, one from the Materials Project in space group P4/mmm too but with its atoms arranged differently, lies 9 meV per atom below the crystal.", "The lowest calculated mixture of competing phases rests on the fitted energy of Cr, with which that metal's compounds are usually off by 0.1 eV for each of its atoms, and seldom by over 0.3. Alloys and other metal-rich compounds of Cr are left out in r²SCAN+U, and one of them might lower the mixture.", "The crystal comes out as a metal with its U, which suits insulators: a U favours moments, and an order of charges or orbitals that would open a gap can be missed."]}, "run_times": {"this_property": ["r²SCAN+U relaxation in a fixed cell, 7 runs (64 atoms, 72 k-points, spin-polarised): from 60 s (1 step) to 1.7 min (4 steps) on 16 vCPUs (AMD EPYC), summing to 9.6 min."]}}